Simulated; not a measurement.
{"formula": "MoTe2", "space_group": "P6_3/mmc", "property": "a dopant's or impurity's charge states, levels and formation energy", "of": {"defect": "Ti on Mo's site"}, "series": ["Guests on Mo's site in MoTe2 (P6_3/mmc)", "Ti on Mo's site in different crystals"], "results": {"r²SCAN+rVV10": {"method": {"name": "r²SCAN+rVV10 supercell at one k-point, searched from several starting structures in PBEsol, corrected for its size, and set against HSE06's band edges, with the energies of the states that are stable or nearly so from a larger supercell of 114 atoms at four k-points", "program": "VASP 6.6.1 for the supercells and the alignment of the band edges, and our DFT code for the host's permittivities, gap in HSE06 and competing phases, with our own scripts for the search, the relaxations and the size correction", "known_error": "As it's run here, against 45 measured levels of 3d metals on a site (19 in Si or Ge), this method was 0.21 eV off on average, or 17% of the gap (101% at worst), and mostly too high, where guessing mid-gap is 24% off. Any that it didn't find in the gap (8) count as at its edge. That missed our pass mark, since it often mistook the change from one guest to another. As it's run here, 30 levels of 3d metals were 0.19 eV from measured ones on average, or 22% of their mean depth, and mostly too high. Any that it didn't find in the gap (1) count as at its edge. The tests of the method as it's run here weren't blind: the calculation, and our rules for which values count, were refined after results on those cases had been seen, though nothing was fitted to them. With earlier builds and no larger supercell, a blind test passed our mark on 28 levels of Ti to Cu, nearly all in tetrahedral semiconductors, whose depths were 0.18 eV from measured ones on average (21% of the mean depth), though both in gaps of over 3.5 eV were 0.8 eV too high. Formation energies were checked only for 8 interstitial 3d metals in Si, and were 0.43 eV (16%) from measured ones on average, and mostly too low.", "formation_energies": "They are VASP's, all lowered by 0.02 eV, which is our DFT code's difference from it on single points at a charge of −1, each with its own elements. That is because VASP's PAW files here are lighter."}, "values": {"host_band_gap_in_HSE06_eV": 1.19, "stable_charges": [0, -1, -2], "further_charges_may_be_stable": true, "transition_levels": [{"charges": "0/-1", "above_valence_band_eV": 0.41, "below_conduction_band_eV": 0.78}, {"charges": "-1/-2", "above_valence_band_eV": 0.66, "below_conduction_band_eV": 0.53}], "formation_energy_with_fermi_level_at_valence_band_top_eV": {"0": 0.91, "-1": 1.32, "-2": 1.97}, "formation_energy_with_fermi_level_in_mid_gap_eV": 0.72, "growth_for_these_energies": {"favours_the_defect": "most", "chemical_potentials_from_elements_at_0_K_eV": {"Ti": -2.5, "Mo": -0.92}, "in_equilibrium_with": ["solid TiTe₂ from the Materials Project"]}, "unpaired_electrons": {"0": null, "-1": 1, "-2": 0}, "capture_of_a_carrier": {"check_of_the_relaxation_energy": {"method": "r²SCAN+rVV10 in VASP, on its own structures, corrected for each cell's size", "in_the_first_supercell_at_one_k_point_eV": 0.05, "in_114_atoms_with_four_k_points_eV": 0.05}, "charge_before": -2, "captures": "hole", "zero_phonon_line_eV": 0.66, "relaxation_energy_eV": 0.05, "mean_phonon_energy_meV": null, "huang_rhys_factor": null, "classical_barrier_to_nonradiative_capture_eV": null, "emission_peak_if_radiative_eV": 0.6, "emission_width_at_300_K_eV": 0.12}}, "bader_charges": {"method": "Bader's partition of r²SCAN+rVV10's density in our DFT code, on VASP's structures and spins, in units of e. They are usually much smaller than formal charges.", "by_the_cell's_charge": {"0": {"guest": 1.4, "atom_that_it_replaces": 0.68, "nearest_neighbours": [{"element": "Te", "count": 6, "mean_charge": -0.48, "in_the_perfect_crystal": -0.34}]}, "−1": {"guest": 1.39, "atom_that_it_replaces": 0.68, "nearest_neighbours": [{"element": "Te", "count": 6, "mean_charge": -0.51, "in_the_perfect_crystal": -0.34}]}, "−2": {"guest": 1.37, "atom_that_it_replaces": 0.68, "nearest_neighbours": [{"element": "Te", "count": 6, "mean_charge": -0.54, "in_the_perfect_crystal": -0.34}]}}}, "second_code": {"method": "Our DFT code repeated the stable states in r²SCAN+rVV10 as single points on VASP's structures and spins, with its own PAW files and its own energies of the elements. It then searched each for a lower electronic state, with the spin free and the atoms held. The structures, the band edges, any change in a larger supercell and any hydrogen-like estimate are taken from the first calculation, so those aren't checked.", "levels_above_valence_band": {"(0/−1)": {"VASP_eV": 0.41, "dft_eV": 0.41, "difference_as_percent_of_the_gap": 0.8}, "(−1/−2)": {"VASP_eV": 0.66, "dft_eV": 0.67, "difference_as_percent_of_the_gap": 0.8}}, "formation_energy_from_the_elements_in_mid_gap": {"VASP_eV": -0.84, "dft_eV": -0.87, "difference_as_percent": -2.7}, "search_by_charge": {"0": "It found no state more than 0.05 eV lower.", "−1": "It found no state more than 0.05 eV lower.", "−2": "It found no state more than 0.05 eV lower."}}, "g0w0": {"method": "Our DFT code ran G₀W₀ from r²SCAN, without spin–orbit coupling, on the host's own cell, with a k-mesh of 5×5×2, and on the defect's closed shells, with the supercell's 54 sites and one k-point. A closed shell's quasiparticle gives the level with the atoms held, and our own code corrects that for the cell's size, taking its charge as a point. It also adds the change that treating the layers as dielectric slabs makes to r²SCAN+rVV10's level in that cell. VASP's energy of the relaxation that follows is added where an electron leaves, and subtracted where one arrives. A level that takes several electrons at once is the mean of its steps. These levels weren't converged in the cell's size or checked against measurements, and a d or f level can depend strongly on the functional from which G₀W₀ starts.", "host's_gap_eV": 1.09, "levels": {"(−1/−2)": {"r²SCAN+rVV10's_level_as_percent_of_HSE06's_gap": 55, "G₀W₀'s_level_above_its_valence_band_eV": 0.57, "as_percent_of_its_gap": 53, "steps": [{"from_charge": -2, "to_charge": -1, "G₀W₀'s_level_with_the_atoms_held_eV": 0.54, "r²SCAN+rVV10's_relaxation_energy_eV": 0.05, "change_in_a_larger_supercell_eV": -0.02}]}}}}, "HSE06": {"method": {"name": "HSE06 supercell at one k-point, with the atoms relaxed from where r²SCAN+rVV10 left them after a search in PBEsol, and corrected for its size, with r²SCAN+rVV10's changes of energy in a larger supercell of 114 atoms at four k-points", "program": "Our DFT code, after the semilocal runs in VASP 6.6.1, with our own scripts for the search, the relaxations and the size correction", "known_error": "As it's run here, against 45 measured levels of 3d metals on a site (19 in Si or Ge), this method was 0.18 eV off on average, or 16% of the gap (101% at worst), where guessing mid-gap is 24% off. Any that it didn't find in the gap (7) count as at its edge. That missed our pass mark, since it often mistook the change from one guest to another. As it's run here, 30 levels of 3d metals were 0.18 eV from measured ones on average, or 21% of their mean depth. Any that it didn't find in the gap (5) count as at its edge. The tests of the method as it's run here weren't blind: the calculation, and our rules for which values count, were refined after results on those cases had been seen, though nothing was fitted to them."}, "values": {"host_band_gap_eV": 1.21, "stable_charges": [0, -1, -2], "further_charges_may_be_stable": true, "transition_levels": [{"charges": "0/-1", "above_valence_band_eV": 0.3, "below_conduction_band_eV": 0.91}, {"charges": "-1/-2", "above_valence_band_eV": 0.58, "below_conduction_band_eV": 0.63}], "capture_of_a_carrier": {"check_of_the_relaxation_energy": {"method": "r²SCAN+rVV10 in VASP, on its own structures, corrected for each cell's size", "in_the_first_supercell_at_one_k_point_eV": 0.04, "in_114_atoms_with_four_k_points_eV": 0.04}, "charge_before": -1, "captures": "electron", "zero_phonon_line_eV": 0.63, "relaxation_energy_eV": 0.06, "mean_phonon_energy_meV": null, "huang_rhys_factor": null, "classical_barrier_to_nonradiative_capture_eV": null, "emission_peak_if_radiative_eV": 0.57, "emission_width_at_300_K_eV": 0.13}}, "second_code": {"method": "For a random sample, VASP repeated this study in HSE06 with its own PAW files, from the same structures of r²SCAN's, which it relaxed. It shares the host's gap, the step from the supercell's k-point to the valence-band top, the permittivity and r²SCAN's changes in a larger supercell. It tried only the spins that r²SCAN had, and made no search for a lower state.", "levels_above_valence_band": {"(0/−1)": {"dft_eV": 0.3, "VASP_eV": 0.3, "difference_as_percent_of_the_gap": 0.3}, "(−1/−2)": {"dft_eV": 0.58, "VASP_eV": 0.57, "difference_as_percent_of_the_gap": -0.4}}, "formation_energy_from_the_elements_in_mid_gap": {"dft_eV": -1.01, "VASP_eV": -0.98, "difference_as_percent": 3.0}}}, "DD-RSH-CAM": {"method": {"name": "DD-RSH-CAM supercell at one k-point, with the atoms relaxed from where r²SCAN+rVV10 left them after a search in PBEsol, and corrected for its size, with r²SCAN+rVV10's changes of energy in a larger supercell of 114 atoms at four k-points", "program": "Our DFT code, after the semilocal runs in VASP 6.6.1, with our own scripts for the search, the relaxations and the size correction", "known_error": "As it's run here, against 42 measured levels of 3d metals on a site (19 in Si or Ge), this method was 0.23 eV off on average, or 19% of the gap (89% at worst), where guessing mid-gap is 24% off. Any that it didn't find in the gap (7) count as at its edge. That missed our pass mark, since it often mistook the change from one guest to another. It gave no value for 3 more. As it's run here, 27 levels of 3d metals were 0.44 eV from measured ones on average, or 51% of their mean depth. We count that as a miss. Any that it didn't find in the gap (7) count as at its edge. It gave no value for 3 more, which may be the harder ones. The tests of the method as it's run here weren't blind: the calculation, and our rules for which values count, were refined after results on those cases had been seen, though nothing was fitted to them."}, "values": {"host_band_gap_eV": 1.14, "stable_charges": [0, -1, -2], "further_charges_may_be_stable": true, "transition_levels": [{"charges": "0/-1", "above_valence_band_eV": 0.3, "below_conduction_band_eV": 0.84}, {"charges": "-1/-2", "above_valence_band_eV": 0.59, "below_conduction_band_eV": 0.55}], "capture_of_a_carrier": {"check_of_the_relaxation_energy": {"method": "r²SCAN+rVV10 in VASP, on its own structures, corrected for each cell's size", "in_the_first_supercell_at_one_k_point_eV": 0.05, "in_114_atoms_with_four_k_points_eV": 0.05}, "charge_before": -2, "captures": "hole", "zero_phonon_line_eV": 0.59, "relaxation_energy_eV": 0.07, "mean_phonon_energy_meV": null, "huang_rhys_factor": null, "classical_barrier_to_nonradiative_capture_eV": null, "emission_peak_if_radiative_eV": 0.52, "emission_width_at_300_K_eV": 0.14}}, "second_code": {"method": "For a random sample, VASP repeated this study in DD-RSH-CAM with its own PAW files, from the same structures of r²SCAN's, which it relaxed. It shares the host's gap, the step from the supercell's k-point to the valence-band top, the permittivity and r²SCAN's changes in a larger supercell. It tried only the spins that r²SCAN had, and made no search for a lower state.", "levels_above_valence_band": {"(0/−1)": {"dft_eV": 0.3, "VASP_eV": 0.31, "difference_as_percent_of_the_gap": 0.8}, "(−1/−2)": {"dft_eV": 0.59, "VASP_eV": 0.6, "difference_as_percent_of_the_gap": 1.1}}}}}, "agreement": "The functionals r²SCAN+rVV10, HSE06 and DD-RSH-CAM agree that this defect can turn negative (an acceptor level), and that it is stable at a charge of 0, −1 and −2. A level counts here however deep it is, and needn't dope the crystal. Further charges may be stable in each. Of the levels that can be compared, (0/−1) differs most: r²SCAN+rVV10, HSE06 and DD-RSH-CAM put it 34%, 25% and 26% of the way up their gaps, and differ by 9% of the gap. These results aren't independent: the hybrids start from r²SCAN+rVV10's structures and spins, or from each other's, and try no other charge, and r²SCAN+rVV10 takes HSE06's band edges.", "formation_energy_from_the_elements_in_mid_gap": {"about": "The guest comes from its element at 0 K, and any atom that it replaces returns to its own, so no compound limits their chemical potentials. The Fermi level is in the middle of HSE06's gap, and each method has its own lowest charge there. The elements have r²SCAN's structures and magnetic orders in each method, but for weak moments and moves worth under 0.05 eV, and any change that r²SCAN found in a larger supercell is added in each. Unless it's noted otherwise, the r²SCAN and rev-vdW-DF2 values are VASP's, shifted by our DFT code's difference from it on single points in r²SCAN. The HSE06 value comes from the same code and supercells as its levels, with no dispersion forces. The rev-vdW-DF2 value comes from single points in VASP on r²SCAN's structures and spins, at each charge within 0.5 eV of the lowest in r²SCAN. HSE06's and rev-vdW-DF2's formation energies haven't been checked against measurements. The charge in mid-gap is −1 in r²SCAN+rVV10, −2 in HSE06, −2 in rev-vdW-DF2. HSE06's value rests on elemental Mo and Ti, and a hybrid is poorly suited to a metal with partly filled d bands.", "r²SCAN+rVV10": {"program": "VASP, shifted towards our DFT code", "charge": -1, "energy_eV": -0.87}, "HSE06": {"program": "our DFT code", "charge": -2, "energy_eV": -1.01, "by_charge_with_fermi_level_at_valence_band_top_eV": {"0": -0.68, "−1": -0.38, "−2": 0.2}}, "rev-vdW-DF2": {"program": "VASP, shifted towards our DFT code", "charge": -2, "energy_eV": -0.8}, "agreement": {"on_the_sign": "they agree", "spread_eV": 0.21, "spread_as_percent_of_the_mean_size": 24}}, "explaining_quantities": {"about": "These are for the first supercell, and the charges that came out stable, except those whose energy is only an estimate. Each functional relaxes from the last one's structure, and stops once it's predicted to gain under 8 meV more (16 in r²SCAN, after its first step), so distances may be a few hundredths of an Å off its own minimum, or still the last one's. One k-point can split bonds that should be equal, by as much as 6% for a soft centre in a narrow gap, and so a splitting of that size doesn't show a real distortion. A guest's move off its site may be false too. Orbitals are Kohn–Sham ones at the supercell's one k-point, which misses the band edges, and count from that functional's own valence-band top with no correction for the cell's charge, so they aren't transition levels. The nearest atoms needn't all be bonded.", "host_band_edges_on_r²SCAN+rVV10's_structure_with_the_mean_potentials_aligned": {"r²SCAN+rVV10": {"valence_band_top_eV": 0.0, "conduction_band_bottom_eV": 0.86}, "HSE06": {"valence_band_top_eV": -0.25, "conduction_band_bottom_eV": 0.94}}, "host_static_permittivity_in_r²SCAN_principal_values": [8.9, 20.4, 20.4], "r²SCAN+rVV10": {"moments_and_shares": "within VASP's atomic spheres", "nearest_atoms_of_the_replaced_atom_Å": {"Te": [2.71, 2.71, 2.72, 2.72, 2.72, 2.72]}, "by_charge": {"0": {"is_settled": false, "nearest_atoms_Å": {"Te": [2.72, 2.72, 2.74, 2.74, 2.76, 2.76]}, "guest_off_its_site_Å": 0.02, "largest_move_of_a_host_atom_Å": 0.11, "the_cell's_moment_μB": 2, "moment_on_the_guest_μB": 0.23, "highest_filled_orbital": {"eV": -0.07, "percent_on_the_guest": 8}, "lowest_empty_orbital": {"eV": 0.19, "percent_on_the_guest": 11}}, "-1": {"nearest_atoms_Å": {"Te": [2.73, 2.73, 2.73, 2.73, 2.74, 2.74]}, "guest_off_its_site_Å": 0.02, "largest_move_of_a_host_atom_Å": 0.1, "the_cell's_moment_μB": 1, "moment_on_the_guest_μB": 0.12, "highest_filled_orbital": {"eV": 0.16, "percent_on_the_guest": 13}, "lowest_empty_orbital": {"eV": 0.4, "percent_on_the_guest": 13}}, "-2": {"no_atom_moved_in_this_functional": true, "nearest_atoms_Å": {"Te": [2.72, 2.73, 2.74, 2.74, 2.74, 2.74]}, "guest_off_its_site_Å": 0.02, "largest_move_of_a_host_atom_Å": 0.07, "the_cell's_moment_μB": 0, "highest_filled_orbital": {"eV": 0.4, "percent_on_the_guest": 13}, "lowest_empty_orbital": {"eV": 1.09, "percent_on_the_guest": 0}}}}, "HSE06": {"moments_and_shares": "Hirshfeld's and Voronoi's, in our DFT code", "nearest_atoms_of_the_replaced_atom_Å": {"Te": [2.7, 2.7, 2.71, 2.71, 2.71, 2.71]}, "by_charge": {"+1": {"is_settled": false, "nearest_atoms_Å": {"Te": [2.72, 2.72, 2.74, 2.74, 2.74, 2.74]}, "guest_off_its_site_Å": 0.04, "largest_move_of_a_host_atom_Å": 0.12, "the_cell's_moment_μB": 3, "moment_on_the_guest_μB": 0.32, "highest_filled_orbital": {"eV": -0.16, "percent_on_the_guest": 1}, "lowest_empty_orbital": {"eV": 0.23, "percent_on_the_guest": 8}}, "0": {"nearest_atoms_Å": {"Te": [2.71, 2.71, 2.73, 2.73, 2.75, 2.75]}, "guest_off_its_site_Å": 0.04, "largest_move_of_a_host_atom_Å": 0.12, "the_cell's_moment_μB": 2, "moment_on_the_guest_μB": 0.22, "highest_filled_orbital": {"eV": -0.14, "percent_on_the_guest": 4}, "lowest_empty_orbital": {"eV": 0.56, "percent_on_the_guest": 11}}, "-1": {"nearest_atoms_Å": {"Te": [2.71, 2.71, 2.73, 2.73, 2.73, 2.73]}, "guest_off_its_site_Å": 0.04, "largest_move_of_a_host_atom_Å": 0.13, "the_cell's_moment_μB": 1, "moment_on_the_guest_μB": 0.1, "highest_filled_orbital": {"eV": 0.14, "percent_on_the_guest": 11}, "lowest_empty_orbital": {"eV": 0.86, "percent_on_the_guest": 12}}, "-2": {"no_atom_moved_in_this_functional": true, "nearest_atoms_Å": {"Te": [2.71, 2.71, 2.72, 2.72, 2.73, 2.73]}, "guest_off_its_site_Å": 0.02, "largest_move_of_a_host_atom_Å": 0.07, "the_cell's_moment_μB": 0, "highest_filled_orbital": {"eV": 0.42, "percent_on_the_guest": 11}, "lowest_empty_orbital": {"eV": 1.44, "percent_on_the_guest": 0}}}}, "DD-RSH-CAM": {"moments_and_shares": "Hirshfeld's and Voronoi's, in our DFT code", "nearest_atoms_of_the_replaced_atom_Å": {"Te": [2.7, 2.7, 2.71, 2.71, 2.71, 2.71]}, "by_charge": {"+1": {"is_settled": false, "nearest_atoms_Å": {"Te": [2.72, 2.73, 2.74, 2.74, 2.74, 2.75]}, "guest_off_its_site_Å": 0.04, "largest_move_of_a_host_atom_Å": 0.12, "the_cell's_moment_μB": 3, "moment_on_the_guest_μB": 0.28, "highest_filled_orbital": {"eV": -0.14, "percent_on_the_guest": 1}, "lowest_empty_orbital": {"eV": 0.26, "percent_on_the_guest": 8}}, "0": {"nearest_atoms_Å": {"Te": [2.71, 2.71, 2.73, 2.73, 2.76, 2.76]}, "guest_off_its_site_Å": 0.04, "largest_move_of_a_host_atom_Å": 0.12, "the_cell's_moment_μB": 2, "moment_on_the_guest_μB": 0.19, "highest_filled_orbital": {"eV": -0.12, "percent_on_the_guest": 5}, "lowest_empty_orbital": {"eV": 0.54, "percent_on_the_guest": 11}}, "-1": {"nearest_atoms_Å": {"Te": [2.72, 2.72, 2.73, 2.73, 2.74, 2.73]}, "guest_off_its_site_Å": 0.04, "largest_move_of_a_host_atom_Å": 0.13, "the_cell's_moment_μB": 1, "moment_on_the_guest_μB": 0.09, "highest_filled_orbital": {"eV": 0.14, "percent_on_the_guest": 11}, "lowest_empty_orbital": {"eV": 0.82, "percent_on_the_guest": 12}}, "-2": {"no_atom_moved_in_this_functional": true, "nearest_atoms_Å": {"Te": [2.71, 2.71, 2.72, 2.73, 2.73, 2.73]}, "guest_off_its_site_Å": 0.02, "largest_move_of_a_host_atom_Å": 0.07, "the_cell's_moment_μB": 0, "highest_filled_orbital": {"eV": 0.4, "percent_on_the_guest": 11}, "lowest_empty_orbital": {"eV": 1.39, "percent_on_the_guest": 0}}}}}, "structure": {"host": {"relaxed_in": "r²SCAN+rVV10", "relaxed_by": "our DFT code", "cell": {"a": 3.542, "c": 14.181}, "sites": [["Mo", "2c", "1/3", "2/3", 0.25], ["Te", "4f", "1/3", "2/3", 0.6235]], "starting_structure": "a measured one from the Crystallography Open Database"}, "defect_in_r²SCAN+rVV10": {"supercell_vectors_Å": [[10.627, 0.0, 0.0], [5.313, 9.203, 0.0], [0.0, 0.0, 14.181]], "the_16_nearest_atoms_from_the_guest_by_charge_Å": {"0, not settled": [["Te", -1.76, -1.04, 1.79], ["Te", -1.76, -1.04, -1.79], ["Te", 0.02, 2.07, 1.8], ["Te", 0.02, 2.07, -1.8], ["Te", 1.82, -1.06, -1.78], ["Te", 1.82, -1.06, 1.78], ["Mo", -3.55, 0.01, 0.0], ["Mo", -1.79, 3.08, 0.0], ["Mo", -1.8, -3.1, 0.0], ["Mo", 1.77, 3.13, 0.0], ["Mo", 3.62, -0.04, 0.0], ["Mo", 1.88, -3.15, 0.0], ["Te", 3.54, 2.03, 1.77], ["Te", 3.54, 2.03, -1.77], ["Te", 0.03, -4.09, -1.77], ["Te", 0.03, -4.09, 1.77]], "-1": [["Te", -0.01, 2.06, 1.79], ["Te", -0.01, 2.06, -1.79], ["Te", -1.79, -1.04, 1.78], ["Te", -1.79, -1.04, -1.78], ["Te", 1.79, -1.05, -1.79], ["Te", 1.79, -1.05, 1.79], ["Mo", 1.78, 3.09, 0.0], ["Mo", 3.58, -0.01, 0.0], ["Mo", -3.59, -0.01, 0.0], ["Mo", -1.8, 3.12, 0.0], ["Mo", -1.83, -3.12, 0.0], ["Mo", 1.84, -3.13, 0.0], ["Te", 0.01, -4.08, -1.77], ["Te", 0.01, -4.08, 1.78], ["Te", -3.54, 2.04, 1.79], ["Te", -3.54, 2.04, -1.79]], "-2": [["Te", -1.78, -1.03, 1.79], ["Te", -1.78, -1.02, -1.79], ["Te", 1.79, -1.03, 1.79], ["Te", 1.79, -1.03, -1.8], ["Te", 0.0, 2.07, 1.8], ["Te", 0.0, 2.07, -1.8], ["Mo", 1.8, -3.08, 0.0], ["Mo", -1.77, 3.11, 0.0], ["Mo", 3.59, -0.03, 0.0], ["Mo", 1.76, 3.12, 0.0], ["Mo", -1.81, -3.1, 0.0], ["Mo", -3.59, -0.01, 0.0], ["Te", 0.01, -4.08, 1.78], ["Te", 0.01, -4.08, -1.78], ["Te", 3.53, 2.05, 1.77], ["Te", 3.54, 2.05, -1.77]]}}}, "notes": {"on all the methods": ["Charges from +2 to −2 were calculated, in a supercell of 54 atoms whose images lie 10.6 Å apart. There, at one mean-value k-point, away from Γ, VASP relaxed 51 defect structures with PBEsol, and then, with r²SCAN+rVV10, the best at each charge that the defect held. A relaxation stops, often at its first step in the second functional, once it is predicted to gain under 4 meV more in the first or 8 meV in the second (16 after its first step), and that gain is counted. One that runs out of steps may have up to 50 meV left. The size correction (after Kumagai and Oba) uses a static permittivity of 9 to 20 by axis. That correction takes the crystal as uniform, and served for the search's comparisons of sites, structures and spins in PBEsol and r²SCAN+rVV10, and for relaxation energies. For the formation energies and levels it was then replaced, in each functional and supercell, by a like correction for a Gaussian charge in a stack of dielectric slabs, one for each layer, with 0.5 Å of vacuum between them and the same overall permittivities. That includes a dipole across the nearest gap between layers, whose size was matched to the far atoms' potentials. None of the tests against measurements used the slabs. Of the structures in PBEsol, 28 began from random distortions, at charges of +2, +1, 0, −1 and −2, and nine of these came to no usable end. Where PBEsol left other forms near the best there, the lowest few were relaxed in r²SCAN+rVV10 too. That stage found no clearly lower state that is counted.", "An electron that might trap itself beside it wasn't sought.", "Only the nearest neighbours are listed, so longer bonds may be left out.", "Every value leaves out spin–orbit coupling, which in r²SCAN+rVV10 hardly changes the host's gap.", "The host was relaxed with its symmetry kept. On a coarser k-mesh that both codes took, VASP's gap with the supercell's PAW files differs from our DFT code's in HSE06 by −0.004 eV (−0.3%), and in DD-RSH-CAM by +0.008 eV (+0.7%).", "DD-RSH-CAM's share of exact exchange comes from the electronic permittivity in r²SCAN, and wasn't made self-consistent. Fitted to the screening in the random-phase approximation on r²SCAN's bands, its inverse range is 1.32 Å⁻¹.", "The search can still miss a lower structure. In 91 settled defects of a random sample, twelve further random starting structures at each charge that they held lowered the least energy at some Fermi level by over 0.1 eV in 11, in r²SCAN's first supercell. The median of those falls was 0.4 eV (17% of the gap), and the largest 1.9 eV. Counting unstable charges too, 27 of 424 states fell by over 0.1 eV. This record's values include no such further random structures.", "To scale any error here, 0.1 eV is 8.4% of this crystal's gap in HSE06. The tests and other runs of ours that the methods' notes cite mostly used earlier builds of the programs."], "on r²SCAN+rVV10": ["Aligned by the mean electrostatic potential, HSE06's valence-band top lies 0.25 eV below r²SCAN+rVV10's, and its conduction-band bottom 0.08 eV above r²SCAN+rVV10's, whose gap is 0.86 eV with the supercell's settings. Unless it is said below, a deep level stays put while those edges move, so its depth changes by that edge's shift.", "With r²SCAN+rVV10, VASP also relaxed the states that are stable or nearly so in a larger supercell, of 114 atoms whose images lie 15.4 Å apart, and corrected them likewise. That changed their energies by +0.03 eV at +1, −0.02 eV at 0, −0.04 eV at −1 and −0.07 eV at −2. In that cell they and the perfect crystal were last relaxed with four k-points in place of one, which by itself changed their energies by up to 0.01 eV, except that a state with a trapped or a widely spread carrier kept one, and takes that change from a state without it. The results include those changes, while the structures and the relaxation that follows a capture are the first cell's. Any other charge takes the change of the nearest one that was repeated. Counting from the valence-band top, the first cell alone gave (0/−1) at 0.43 eV; (−1/−2) at 0.68 eV.", "No positive state was found to be stable in the gap (though the crossing (+1/0) lies only 0.12 eV inside the valence band).", "At a charge of 0, with two unpaired electrons and 79% of the atoms' spin on four Mo and one Ti, it has 6 Te at 2.72 to 2.76 Å, where Mo had 6 Te at 2.72 Å. At a charge of −1, with one unpaired electron and 67% of the atoms' spin on three Mo, it has 6 Te at 2.74 Å, where Mo had 6 Te at 2.72 Å. At a charge of −2, it has 6 Te at 2.73 Å, where Mo had 6 Te at 2.72 Å.", "At a charge of −2 the defect can capture a hole from the valence-band top, which frees 0.66 eV. The atoms then move, by 1.1 amu^½ Å in mass-weighted distance, and give 0.05 eV to phonons, so the emission peaks at 0.60 eV. They relax too little within the cell for the phonons' energy to be told from noise, but by a classical estimate the band is 0.12 eV wide at half its height at 300 K. As it came, that energy is 9 meV, for a Huang–Rhys factor of 5.8, which is only for information. The two states' parabolas cross 1.7 eV up, which is the classical barrier to capture without light. Any error in HSE06's gap passes into these energies. This isn't the light of a transition within Ti's own d or f shells, which wasn't calculated. With so little relaxation the barrier can't be told from noise either. In our tests of an earlier version of this method in GaN, emission peaks were 0.15 to 0.9 eV too low, or 4 to 26% of its gap.", "Each layer's mean position in its plane was held, since in a supercell one defect can make whole layers slide, as it couldn't in a large crystal. Where Ti has a partly filled d or f shell, its levels are less sure, since r²SCAN misplaces such a shell. The spin isn't settled, since in the first supercell, with no unpaired electrons the charge of 0 lies only about 0.10 eV higher than with two. At a charge of +2 a state with two unpaired electrons lay lowest in PBEsol, but had some of its charge in a band. So the one that was kept, with no unpaired electrons, may be an excited state, and that charge more stable than it seems.", "These numbers aren't settled, and are only for information. With the Fermi level at the valence-band top, the formation energy came out at 1.55 eV at a charge of +2 and 1.03 eV at +1.", "With the Fermi level less than 0.20 eV below the conduction-band bottom its energy is below zero, so it would form until it had pushed the Fermi level back.", "The chemical potentials rest on energies at 0 K in r²SCAN+rVV10, by our DFT code, of the elements, the host and any competing phases, each relaxed within its symmetry and searched for lower magnetic states in small cells. Those phases were picked from lists of known and predicted crystals by earlier calculations and learned potentials' estimates, so one may have been missed. Unmeasured cells that seem to be only the host with a little of the guest weren't counted.", "The formation energy depends only on the difference between the two chemical potentials, and other pairs may give the same."], "on HSE06": ["Our DFT code then relaxed the perfect cell and eight of the defect's structures in HSE06, on the same lattice but without dispersion forces. The perfect cell's atoms moved by up to 0.02 Å, which gained 0.13 eV, and the defect's structures were given the same moves beforehand. The valence-band top and the gap of 1.21 eV are HSE06's by our DFT code for the crystal's own cell, whose atoms were relaxed likewise, but on a k-mesh and with its symmetry kept. That widened the gap by 0.02 eV.", "A charge of +1 isn't counted, since its last carriers may belong to the host, and stay near the defect only in so small a cell. But it may be a real state of the defect.", "At each structure's end our DFT code searched for a lower electronic state, with the net spin free. The atoms were held in that search, so it can miss a state that is lower only once they have moved. For the states that count it found none more than 0.03 eV lower.", "With r²SCAN+rVV10, VASP also relaxed the states that are stable or nearly so in a larger supercell, of 114 atoms whose images lie 15.4 Å apart, and corrected them likewise. That changed their energies by +0.03 eV at +1, −0.02 eV at 0, −0.04 eV at −1 and −0.07 eV at −2. In that cell they and the perfect crystal were last relaxed with four k-points in place of one, which by itself changed their energies by up to 0.01 eV, except that a state with a trapped or a widely spread carrier kept one, and takes that change from a state without it. HSE06 wasn't run in that cell, and its energies at those charges are given the same changes. Any other charge takes the change of the nearest one that was repeated.", "As the Fermi level rises through the gap, the defect's charge seems to go from +1 to 0, then −1, then −2. (+1/0) isn't settled, and came out 0.01 eV above the valence-band top and 1.20 eV below the conduction-band bottom. (0/−1) lies 0.30 eV above the valence-band top and 0.91 eV below the conduction-band bottom. (−1/−2) lies 0.58 eV above the valence-band top and 0.63 eV below the conduction-band bottom.", "Counting from the valence-band top, the study from r²SCAN+rVV10's energies, in HSE06's gap of 1.19 eV on r²SCAN's structure, has (0/−1) at 0.41 eV; (−1/−2) at 0.66 eV.", "At a charge of 0, with two unpaired electrons and 68% of the atoms' spin on four Mo, it has 6 Te at 2.71 to 2.75 Å, where Mo had 6 Te at 2.71 Å. At a charge of +1, with three unpaired electrons and 93% of the atoms' spin on seven Mo and one Ti, it has 6 Te at 2.73 Å, where Mo had 6 Te at 2.71 Å. At a charge of −1, with one unpaired electron and 58% of the atoms' spin on three Mo, it has 6 Te at 2.72 Å, where Mo had 6 Te at 2.71 Å. At a charge of −2, it has 6 Te at 2.72 Å, where Mo had 6 Te at 2.71 Å.", "The defect's own relaxation in HSE06 gained 0.04 eV at +2, 0.01 eV at +1, 0.01 eV at 0, 0.01 eV at −1 and 0.00 eV at −2.", "At a charge of −1 the defect can capture an electron from the conduction-band bottom, which frees 0.63 eV. The atoms then move, by 1.7 amu^½ Å in mass-weighted distance, and give 0.06 eV to phonons, so the emission peaks at 0.57 eV. They relax too little within the cell for the phonons' energy to be told from noise, but by a classical estimate the band is 0.13 eV wide at half its height at 300 K. As it came, that energy is 22 meV, for a Huang–Rhys factor of 2.8, which is only for information. The two states' parabolas cross 1.4 eV up, which is the classical barrier to capture without light. Any error in HSE06's gap passes into these energies. This isn't the light of a transition within Ti's own d or f shells, which wasn't calculated. With so little relaxation the barrier can't be told from noise either. This hybrid's light, as it's calculated here, wasn't checked against measurement.", "Each layer's mean position in its plane was held, since in a supercell one defect can make whole layers slide, as it couldn't in a large crystal. Where Ti has a partly filled d or f shell, its levels are less sure, since its starting structures and spins come from semilocal functionals, and a hybrid too can misplace such a shell."], "on DD-RSH-CAM": ["Our DFT code then relaxed the perfect cell and eight of the defect's structures in DD-RSH-CAM, on the same lattice but without dispersion forces. The perfect cell's atoms moved by up to 0.02 Å, which gained 0.09 eV, and the defect's structures were given the same moves beforehand. The valence-band top and the gap of 1.14 eV are DD-RSH-CAM's by our DFT code for the crystal's own cell, whose atoms were relaxed likewise, but on a k-mesh and with its symmetry kept. That widened the gap by 0.01 eV. DD-RSH-CAM's share of exact exchange falls from 100% at short range to 6% at long range, which is the inverse of the crystal's electronic permittivity, and is half way between at 0.4 Å. Where a band edge is made of d levels whose shell isn't full, DD-RSH-CAM's gap can be far too wide: by 1 to 3 eV in the monoxides from MnO to NiO (Liu et al., 2020, J. Phys.: Condens. Matter 32, 015502). In our tests it is 0.7 eV too wide in TiO₂, whose shell is empty, and in LiCoO₂, whose cobalt has no moment, it is 6.5 eV where HSE06 gives 4.2.", "A charge of +1 isn't counted, since its last carriers may belong to the host, and stay near the defect only in so small a cell. But it may be a real state of the defect.", "At each structure's end our DFT code searched for a lower electronic state, with the net spin free. The atoms were held in that search, so it can miss a state that is lower only once they have moved. At a charge of −2 that search didn't finish.", "With r²SCAN+rVV10, VASP also relaxed the states that are stable or nearly so in a larger supercell, of 114 atoms whose images lie 15.4 Å apart, and corrected them likewise. That changed their energies by +0.03 eV at +1, −0.02 eV at 0, −0.04 eV at −1 and −0.07 eV at −2. In that cell they and the perfect crystal were last relaxed with four k-points in place of one, which by itself changed their energies by up to 0.01 eV, except that a state with a trapped or a widely spread carrier kept one, and takes that change from a state without it. DD-RSH-CAM wasn't run in that cell, and its energies at those charges are given the same changes. Any other charge takes the change of the nearest one that was repeated.", "As the Fermi level rises through the gap, the defect's charge seems to go from +1 to 0, then −1, then −2. (+1/0) isn't settled, and came out 0.02 eV above the valence-band top and 1.12 eV below the conduction-band bottom. (0/−1) lies 0.30 eV above the valence-band top and 0.84 eV below the conduction-band bottom. (−1/−2) lies 0.59 eV above the valence-band top and 0.55 eV below the conduction-band bottom.", "Counting from the valence-band top, the study from r²SCAN+rVV10's energies, in HSE06's gap of 1.2 eV, has (0/−1) at 0.41 eV; (−1/−2) at 0.66 eV. That puts (0/−1) 0.78 eV and (−1/−2) 0.53 eV below HSE06's conduction-band bottom.", "At a charge of 0, with two unpaired electrons and 72% of the atoms' spin on five Mo, it has 6 Te at 2.71 to 2.76 Å, where Mo had 6 Te at 2.71 Å. At a charge of +1, with three unpaired electrons and 92% of the atoms' spin on seven Mo and one Ti, it has 6 Te at 2.74 Å, where Mo had 6 Te at 2.71 Å. At a charge of −1, with one unpaired electron and 85% of the atoms' spin on six Mo, it has 6 Te at 2.73 Å, where Mo had 6 Te at 2.71 Å. At a charge of −2, it has 6 Te at 2.72 Å, where Mo had 6 Te at 2.71 Å.", "The defect's own relaxation in DD-RSH-CAM gained 0.04 eV at +2, 0.01 eV at +1, 0.01 eV at 0, 0.01 eV at −1 and 0.00 eV at −2.", "At a charge of −2 the defect can capture a hole from the valence-band top, which frees 0.59 eV. The atoms then move, by 1.4 amu^½ Å in mass-weighted distance, and give 0.07 eV to phonons, so the emission peaks at 0.52 eV. They relax too little within the cell for the phonons' energy to be told from noise, but by a classical estimate the band is 0.14 eV wide at half its height at 300 K. As it came, that energy is 18 meV, for a Huang–Rhys factor of 3.8, which is only for information. The two states' parabolas cross 0.96 eV up, which is the classical barrier to capture without light. Any error in DD-RSH-CAM's gap passes into these energies. This isn't the light of a transition within Ti's own d or f shells, which wasn't calculated. With so little relaxation the barrier can't be told from noise either. This hybrid's light, as it's calculated here, wasn't checked against measurement.", "Each layer's mean position in its plane was held, since in a supercell one defect can make whole layers slide, as it couldn't in a large crystal. Where Ti has a partly filled d or f shell, its levels are less sure, since its starting structures and spins come from semilocal functionals, and a hybrid too can misplace such a shell."]}, "run_times": ["HSE06 single point, with a search for lower states, in our DFT code (54 atoms): 724 s on 8 vCPUs (Intel Xeon).", "HSE06 relaxation, with a search for lower states, in our DFT code, 9 runs (54 atoms): 332 to 8,619 s each on 8 vCPUs (AMD EPYC, Intel Xeon).", "HSE06 band edges of the host in our DFT code, 2 runs (6 atoms): 9 to 10 s each on 16 vCPUs (Intel Xeon).", "HSE06 relaxation of the host's own cell in our DFT code (6 atoms): 12 s on 8 vCPUs (AMD EPYC).", "DD-RSH-CAM single point, with a search for lower states, in our DFT code, 2 runs (54 atoms): 1,461 to 2,029 s each on 8 vCPUs (Intel Xeon).", "DD-RSH-CAM relaxation, with a search for lower states, in our DFT code, 9 runs (54 atoms): 308 to 10,876 s each on 8 vCPUs (AMD EPYC, Intel Xeon).", "DD-RSH-CAM band edges of the host in our DFT code, 2 runs (6 atoms): 14 to 15 s each on 16 vCPUs (Intel Xeon).", "DD-RSH-CAM relaxation of the host's own cell in our DFT code (6 atoms): 12 s on 8 vCPUs (AMD EPYC).", "HSE06 single point, with a search for lower states, in our DFT code (54 atoms): 11 s on one H100.", "HSE06 single point of a reference in our DFT code, 2 runs (1 to 2 atoms): 11 to 21 s each on 8 vCPUs (AMD EPYC).", "r²SCAN+rVV10 single point, with a search for lower states, in our DFT code, 4 runs (54 atoms): 200 to 480 s each on 8 vCPUs (AMD EPYC, Intel Xeon).", "r²SCAN+rVV10 single point of a reference in our DFT code, 2 runs (1 to 2 atoms): 4 to 7 s each on 8 vCPUs (AMD EPYC).", "G₀W₀ of the host in our DFT code (6 atoms): 19 s on 16 vCPUs (AMD EPYC).", "G₀W₀ of a doped supercell in our DFT code (54 atoms): 107 s on 16 vCPUs (AMD EPYC)."]}